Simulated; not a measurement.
{"formula": "MgBeO2", "space_group": "Pna2_1", "property": "point defect", "of": {"defect": "Al on Mg's site"}, "method": {"name": "r²SCAN supercell at one k-point, searched from several starting structures in PBEsol, corrected for its size, and set against HSE06's band edges", "program": "VASP 6.6.1, with our DFT code for the band edges and the permittivity, and pydefect 0.10.1 for the correction"}, "notes": ["Charges from +1 to −1 were calculated, in a supercell of 128 atoms whose images lie 11.1 Å apart. There, at one mean-value k-point, away from Γ, VASP relaxed eleven defect structures with PBEsol, and then, with r²SCAN, the best at each charge that the defect held. A relaxation stops, often at its first step in the second functional, once it is predicted to gain under 4 meV more in the first or 8 meV in the second, and that gain is counted. One that runs out of steps may have up to 50 meV left. The size correction (after Kumagai and Oba) uses a static permittivity of 6.5 to 7.8 by axis.", "The remaining notes are on the crystal's structure and ground state.", "The gap in r²SCAN is typically 20 to 30% too narrow, by our tests."], "caution": "Some of these results are doubtful; see the notes after them.", "values": {"host_band_gap_eV": 6.55, "stable_charges": [1, 0], "transition_levels": [{"charges": "+1/0", "above_valence_band_eV": 6.43, "below_conduction_band_eV": 0.12, "kind": "shallow donor"}], "formation_energy_with_fermi_level_at_valence_band_top_eV": {"+1": -4.55, "0": 1.88, "-1": 9.14}, "formation_energy_with_fermi_level_in_mid_gap_eV": -1.28, "growth_for_these_energies": {"favours_the_defect": "most", "chemical_potentials_from_elements_at_0_K_eV": {"Al": 0.0, "Mg": -0.33}, "in_equilibrium_with": ["the phases into which the crystal would decompose, in its place", "elemental Al", "solid MgO from the Materials Project", "solid MgAl₂O₄ from the Materials Project"]}}, "structure": {"cell": {"a": 5.135, "b": 6.017, "c": 4.679}, "sites": [["Mg", "4a", 0.099, 0.1213, 0], ["Be", "4a", 0.0703, 0.6247, 0.0152], ["O", "4a", 0.0468, 0.5982, 0.3634], ["O", "4a", 0.1083, 0.1504, 0.4261]], "relaxed_in": "r²SCAN", "starting_structure": "a calculated one from the Alexandria database"}, "ground_state": {"method": "r²SCAN", "program": "our DFT code", "energy_above_hull_meV_per_atom": 103, "magnetic_order": "none"}, "notes_on_the_results": {"notes": ["Aligned by the mean electrostatic potential, HSE06's valence-band top lies 0.84 eV below r²SCAN's, and its conduction-band bottom 0.15 eV above r²SCAN's, whose gap is 5.56 eV with the supercell's settings. Unless it is said below, a deep level stays put while those edges move, so its depth changes by that edge's shift.", "The level (+1/0) is shallow: no deeper state of its electron was found by a search that began in PBEsol, and a hydrogen-like model with a calculated band mass of 0.43 free-electron masses binds it by roughly 0.12 eV. No negative state was found to be stable in the gap (though the crossing (+1/−1) lies only 0.29 eV inside the conduction band).", "At a charge of +1, it has 4 O at 1.78 to 1.81 Å, where Mg had 4 O at 1.93 to 2.00 Å.", "At a charge of −1 it or the atoms near it can rearrange, but the best such structure that was found misses being stable by 0.71 eV where it comes nearest: it has 3 O at 1.88 to 1.96 Å, where Mg had 4 O at 1.93 to 2.00 Å (of which 1 O is now 2.77 Å away), and lies 0.3 Å off the site.", "These energies put the crystal 103 meV per atom above its competing phases of other formulas, so it is taken as level with them, which narrows the chemical potentials' range or fixes them.", "O₂ is taken as no richer than at 1000 K and 1 bar, and all else is at 0 K. With the Fermi level less than 4.55 eV above the valence-band top its energy is below zero, so it would form until it had pushed the Fermi level back. No growth is in equilibrium with so unstable a crystal. Its own atoms' chemical potentials are on average 0.10 eV higher than those that are used, and one element's may be many times that, which would shift the formation energies, but not the levels.", "Only the nearest neighbours are listed, so longer bonds may be left out. HSE06 often makes so wide a gap too narrow, by a few tenths of an eV or, in the widest, by over 2 eV, so levels may lie further from one edge or both than is given, and one just inside the true gap may be missed. The edges' error also passes into the formation energies of charged states, and of those with a shallow or localised carrier."], "on_the_method": {"known_error": "Twenty donors' levels were 0.15 eV from measured ones on average, but the seven deeper than 0.1 eV were 0.4 off and the worst 1.4; formation energies were 0.5 eV off for Schottky and Frenkel pairs, nearly all in halides, and a like calculation of neutral oxygen vacancies was 0.8 eV off."}}, "run_times": {"this_property": ["Our DFT code, r²SCAN single point (16 atoms, 72 k-points): 13 s on 4 vCPUs (Intel Xeon).", "Our DFT code, HSE06 single point with band energies (16 atoms, 36 k-points, bands at 1 k-point): 20 s on 16 vCPUs (Intel Xeon).", "Our DFT code, r²SCAN single point with band energies (16 atoms, 180 k-points, bands at 4 k-points): 17 s on 4 vCPUs (Intel Xeon).", "Our DFT code, r²SCAN DFPT Γ-point phonons, permittivity and Born charges with their ground state (16 atoms, 72 k-points, further k-points of its own for the field's response): 23 s on 16 vCPUs (AMD EPYC).", "pydefect, finite-size charge corrections, 10 runs: 2 to 3 s each on 4 vCPUs, summing to 22 s.", "Its runs, timed or not, include those on the perfect crystal, and any on an element, but not those behind its hull of competing phases."]}}